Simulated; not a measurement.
{"formula": "YbAl2As2O7", "space_group": "R32", "property": "refractive index and optical absorption", "method": {"name": "r²SCAN with spin–orbit coupling, by independent particles, with the shift that would give HSE06's gap without the coupling, and without excitons, local fields or phonons", "program": "dft"}, "notes": ["Optical spectrum by independent particles, in the DFT code with r²SCAN and spin–orbit coupling, on the structure that r²SCAN relaxed, without excitons, local fields or phonons. Each transition is smeared by 0.1 eV, which limits how well an onset is placed.", "The remaining notes are on the crystal's structure and ground state.", "r²SCAN binds trivalent Yb too weakly, by about 0.6 eV for each Yb atom beyond its usual error, and divalent YbCl₂ by 0.4, in our tests against measurement.", "r²SCAN puts ytterbium's filled 4f states too high, so the real gap may be much wider than r²SCAN's.", "The ground state's two gaps alone don't show whether spin–orbit coupling has inverted the bands.", "With spin–orbit coupling a gap in r²SCAN is usually too narrow, unless the bands are inverted, so it needn't be nearer the real one than the gap without."], "caution": "Some of these results are doubtful; see the notes after them.", "structure": {"cell": {"a": 5.115, "c": 22.937}, "sites": [["Yb", "3a", 0, 0, 0], ["Al", "6c", 0, 0, 0.4261], ["As", "6c", 0, 0, 0.2289], ["O", "3b", 0, 0, 0.5], ["O", "18f", 0.0135, 0.3861, 0.9353]], "relaxed_in": "r²SCAN", "starting_structure": "a calculated one from the Open Quantum Materials Database"}, "values": {"refractive_index_at_589_nm": null, "onset_of_direct_absorption_at_1_per_μm_eV": null}, "ground_state": {"method": "r²SCAN", "program": "dft", "energy_above_hull_meV_per_atom": 110, "magnetic_order": "none"}, "notes_on_the_results": {"notes": ["Since the unshifted direct gap with the coupling is so narrow, none of the figures in these notes is given as a value.", "Every transition is moved up by 1.91 eV, which without the coupling would make the least direct gap 2.28 eV, as in HSE06. The coupling narrows r²SCAN's least direct gap by 0.25 eV, to 0.12 eV, which the shift makes 2.03 eV. The band gap is taken as 2.03 eV too, since the change in r²SCAN's would leave the one in HSE06 at 2.04 eV, above that direct gap.", "Averaged over polarisations, absorption reaches 1 per μm (10⁴ cm⁻¹) at 2.03 eV, which is at the band gap of 2.03 eV, and 10 per μm at 2.03 eV. At 589 nm (2.10 eV) it is 28 per μm.", "Up to 9 eV, the mean ε₂, smoothed by 0.1 eV, has peaks of 8.1 at 2.2 eV, 0.42 at 4.8 eV and 3.2 at 7.8 eV.", "With the ions held, the mean permittivity is 4.29 in the static limit, for a long-wave index of 2.07 and a birefringence of 0.036. At 589 nm the mean refractive index is 3.36 (3.45 across c and 3.23 along c), with a birefringence of 0.212. That photon's energy lies above the direct gap, so the index there is the real part of a complex one, and can change fast with the wavelength. The mean index doesn't rise from 656 nm to 486, where it is 2.81 and 1.18, so it has no Abbe number.", "Sunlight (AM1.5G) offers 13.9 mA/cm² above the band gap of 2.03 eV, of which a film 500 nm thick on a mirror, with no reflection at its front, absorbs 13.9. With only the radiative loss of a perfect absorber with that gap, the film's efficiency would be 22.1%.", "Without the coupling, by the same functional and shift, absorption would reach 1 per μm at 2.28 eV, which is 0.01 eV above its band gap of 2.27 eV; the index at 589 nm would be 2.18; the film's efficiency would be 16.7%.", "Local fields, which are strong in a molecule or a molecular ion, would lower the index most along its bonds, and can halve the birefringence. The shift exceeds the unshifted direct gap with the coupling, so the strength of the absorption near the edge is uncertain. The coupling could be strong enough here to have inverted the bands, which this crystal's symmetry wouldn't show. If it has, this isn't an ordinary insulator's spectrum. With the coupling the unshifted direct gap is under 0.15 eV. In this sum one k-point at so narrow a gap stands for its whole cell of the mesh, or is missed, so the absorption near the edge and the permittivity can be out several times over. r²SCAN misplaces the f levels of Yb, so the transitions from or to them are unreliable."], "on_the_method": {"known_error": "Our tests don't cover a spectrum that fails its checks."}}, "run_times": {"this_property": ["r²SCAN single point (12 atoms, 49 k-points): 9 s on 4 vCPUs (Intel Xeon).", "HSE06 single point with band energies (12 atoms, 108 k-points, bands at 3 k-points): 1.8 min on 16 vCPUs (Intel Xeon).", "r²SCAN+SOC single point with band energies (12 atoms, 108 k-points, with a search for the band edges over many further k-points): 20 s on 16 vCPUs (Intel Xeon).", "r²SCAN+SOC ground state and band symmetries (12 atoms, 6×6×6 k-mesh): 83 s on 16 vCPUs (Intel Xeon).", "r²SCAN+SOC single point with independent-particle optics (12 atoms, 256 k-points, 6,912-point k-mesh for the optics, 86 empty bands): 71 min on 16 vCPUs (Intel Xeon).", "r²SCAN single point with independent-particle optics (12 atoms, 256 k-points, 6,912-point k-mesh for the optics, 94 bands): 80 s on 16 vCPUs (Intel Xeon).", "r²SCAN single point with independent-particle optics (12 atoms, 196 k-points, 94 bands, k·p interpolation between the k-points): 68 s on 4 vCPUs (Intel Xeon).", "Together these used 20 vCPU-hours."]}}